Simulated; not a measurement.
{"formula": "BaAu4As3", "space_group": "P4/mmm", "property": "Mössbauer parameters", "of": {"nucleus": "197Au"}, "method": {"name": "r²SCAN", "program": "dft", "known_error": "Those of linear gold(I) were 11 to 38% too small, and those of square-planar gold(III) up to 1.9 mm/s off, most of all where the measured one is near zero."}, "notes": ["Spin–orbit coupling is left out, which can move the gradients at and beside Au. In our tests it moved some heavy elements' by next to nothing, and Bi's in Bi₂Se₃ by over half."], "structure": {"cell": {"a": 4.702, "c": 8.017}, "sites": [["Ba", "1a", 0, 0, 0], ["Au", "4i", 0, 0.5, 0.3198], ["As", "1b", 0, 0, 0.5], ["As", "2h", 0.5, 0.5, 0.1588]], "relaxed_in": "r²SCAN", "starting_structure": "a calculated one from the Alexandria database"}, "values": {"sites": {"Au": {"isomer_shift_mm_per_s": null, "quadrupole_splitting_mm_per_s": -0.68, "Vzz_1e21_V_per_m2": -6.07, "asymmetry": 0.58, "Vzz_axis": "along c (towards a neighbouring Au)"}}}, "ground_state": {"method": "r²SCAN", "program": "dft", "energy_above_hull_meV_per_atom": 152, "magnetic_order": "none"}, "notes_on_the_results": {"notes": ["The parameters are for atoms at rest. Velocities are for the γ ray of 77.3 keV. The splitting has the sign of eQVzz, for the ground level's tabulated quadrupole moment Q of +547 mb (Stone, IAEA, INDC(NDS)-0833, 2021).", "At Au the isomer shift comes out as +1.11 mm/s.", "By Löwdin's projections in the DFT code, Au's d orbitals hold 9.69 electrons, and dxy + dx²−y² − (dxz + dyz)/2 − dz² is 0.00, with z along the axis of Vzz. These counts move charge from anions to cations, so they compare only between sites with like neighbours, and to about 0.03 electron. A positive imbalance makes Vzz more positive, but uneven p orbitals, which aren't counted, often outweigh it.", "The isomer shift is against a source in Pt, from the density at the nucleus by a straight line that is fitted to the measured shifts of 12 sites. It misses those by nearly a fifth of their range, so the shift isn't given as a value."]}, "run_times": {"this_property": ["r²SCAN single point with electric field gradients (8 atoms, 2,250 k-points): 90 s on 4 vCPUs (Intel Xeon).", "r²SCAN single point with electric field gradients on a coarser k-mesh as a check (8 atoms, 1,024 k-points): 29 s on 4 vCPUs (Intel Xeon).", "r²SCAN single point (8 atoms, 486 k-points): 32 s on 4 vCPUs (Intel Xeon).", "Together these used 10 vCPU-minutes."]}}